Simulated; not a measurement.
{"fragment": "CHC(CF3)O", "formula": "C3HOF3", "face": "Ir(100)", "about": "Part of a network of reactions for the thermal atomic layer deposition of Ir on itself. The slab was cut from the crystal at rev-vdW-DF2's lattice (a = 3.859 Å), and is 7.7 Å thick, with its lowest 60% of atoms held. In rev-vdW-DF2 its surface energy is 22% above that of the lowest face that was tried, (111). In rev-vdW-DF2's tests of this slab with Cl, CO and an adatom, a finer k-mesh than the energies' moved an energy of adsorption by up to 0.009 eV (0.5%), a wider cell (where the site was the same) by 0.02 eV (0.9%), and more held layers by 0.06 eV (3.3%), where the percentages are of those energies' mean size. This face is as it was cut. A real clean Ir(100) takes on a denser, nearly hexagonal top layer, which many adsorbates undo, and which wasn't calculated.", "method": "Plane-wave PAW DFT. rev-vdW-DF2 made the structures and vibrations, from starts that learned potentials proposed, and r²SCAN+rVV10, optB88-vdW and RPBE are single points on those structures. optB88-vdW is close kin to rev-vdW-DF2, so their agreement shows little, and RPBE has no dispersion, so it binds large fragments too weakly. A star marks what is adsorbed. Each fragment is alone in its cell on a clean face, where a film that grows is crowded and rough. Energies are electronic, with no zero-point energy unless they say so. The slab is Ir80, with its lowest 48 atoms held, in a cell of 1.19 nm² by 25 Å, with a dipole correction. Its k-mesh is 2×2 shifted for structures and 3×3 shifted for energies, which are extrapolated from a Gaussian smearing of 0.2 eV. Each energy had a search for lower electronic states. rev-vdW-DF2's also tested for a magnet, and the other methods have spin only where it found one. Free molecules and solids were relaxed in rev-vdW-DF2 too, in cells and meshes of their own, and each method has one cutoff for them and the slab. Atoms count as bonded within 1.22 times the sum of their covalent radii plus 0.1 Å, and hollows of different stacking aren't told apart. Wavenumbers are with the slab held still, so by the reduced mass the stretch of a bond to one of its atoms is too low, by up to about half where that atom is much the lighter.", "search": "The learned potential PET-MAD relaxed 112 starts, which were made by docking it at random sites. It then tried 96 changes to the lowest. Another learned potential relaxed 144 more starts. DFT relaxed 5 of the proposed structures.", "known_errors": ["Against 9 binding energies of H, O and small molecules on Ru, Rh and Ir, derived from measurements, the mean absolute error was 0.33 eV (29% of the mean size) in rev-vdW-DF2, 0.49 (43%) in r²SCAN+rVV10, 0.33 (29%) in optB88-vdW and 0.29 (25%) in RPBE. In rev-vdW-DF2, all of them were too strong. RPBE's error is mostly that of NH₃ and two alkanes, which it binds too weakly or not at all. In rev-vdW-DF2, 7 differences between them of over 0.2 eV (0.61 on average) were 25% off, and 100% had the right sign. So rev-vdW-DF2 missed our pass mark (0.2 eV and 25%, with differences under 50% off and 85% right in sign). Trends between faces are barely tested. No measured case had a halogen, a precursor or a large ligand, or was on Mo or a compound.", "A random 75 early fragments were searched again, about three times as hard and from another seed. In rev-vdW-DF2 that found a state over 0.1 eV lower (3% of a mean formation energy) in 6 of them, by at most 0.8 eV. The larger ones among them had had about 50 to 65 starts on PET-MAD, where later ones have 112."], "first_starts_that_became_something_else_on_PET-MAD": {"CHC(CF)O* + 2 F*": 3, "cyclo[C(CF3)CHO]*": 1, "CHC(CF2)O* + F*": 1}, "formation_energy_eV": {"reaction": "3 CH4(g) + H2O(g) + 3 HF(g) → CHC(CF3)O* + 8 H2(g)", "rev-vdW-DF2": 4.05, "r²SCAN+rVV10": 4.13, "optB88-vdW": 3.95, "RPBE": 5.95, "range": "2.00 eV, 44% of their mean size (0.18 eV without RPBE)", "signs": "agree"}, "in_rev-vdW-DF2": {"bonded": "C to 2 Ir; C to 1 Ir; O to 2 Ir", "bonds_to_the_slab_Å": {"C1–Ir(s)": [2.02, 2.17], "C3–Ir(s)": [2.34], "O4–Ir(s)": [2.1, 2.19]}, "own_bonds_Å": {"C1–H2": 1.09, "C1–C3": 1.42, "C3–O4": 1.38, "C3–C5": 1.53, "C5–F6": 1.35, "C5–F7": 1.36, "C5–F8": 1.35}, "bader_charge_e": -0.71, "bader_charges_e": {"C1": -0.22, "H2": 0.09, "C3": 0.47, "O4": -0.96, "C5": 1.78, "F6": -0.63, "F7": -0.61, "F8": -0.63}, "work_function_eV": {"clean": 5.81, "with_it": 5.84}, "d_band_centre_of_the_bonded_atoms_when_clean_eV": -2.02, "largest_move_of_a_slab_atom_Å": 0.14, "wavenumbers_cm-1": "45 52 66 152 176 196 322 375 395 447 497 545 608 647 663 763 803 972 1077 1119 1142 1203 1317 3042", "poses_and_their_eV_above_it_on_the_structures_mesh": [["C to 2 Ir; C to 1 Ir; O to 2 Ir", 0.0], ["C to 2 Ir; O to 1 Ir", 0.25], ["C to 2 Ir; C to 1 Ir; O to 1 Ir", 0.3]], "structure_Å": "C1 0.00 0.00 1.63; H2 -0.05 0.83 2.35; C3 -0.71 -1.19 1.95; O4 -0.27 -2.44 1.60; C5 -1.57 -1.25 3.22; F6 -2.53 -2.20 3.16; F7 -0.78 -1.54 4.28; F8 -2.17 -0.06 3.47; Ir(s) -1.57 0.01 0.14; Ir(s) 1.26 0.04 0.06; Ir(s) -1.64 -2.77 0.04; Ir(s) 1.26 -2.73 0.06"}, "run_times": ["a search for a fragment's poses with the learned potential PET-MAD (88 atoms): 711 s on 16 vCPUs (AMD EPYC).", "relaxations with a learned potential, and not DFT (88 atoms): 41 s on one shared H100.", "rev-vdW-DF2 relaxation of a slab, 6 runs (80 to 88 atoms): 58 to 514 s each on 16 vCPUs (AMD EPYC, Intel Xeon).", "rev-vdW-DF2 single point on a slab, with a search for lower electronic states, 3 runs (80 to 88 atoms): 29 to 824 s each on 16 vCPUs (AMD EPYC, Intel Xeon).", "r²SCAN+rVV10 single point on a slab, with a search for lower electronic states, 2 runs (80 to 88 atoms): 193 to 651 s each on 16 vCPUs (AMD EPYC, Intel Xeon).", "optB88-vdW single point on a slab, with a search for lower electronic states, 2 runs (80 to 88 atoms): 49 to 81 s each on 16 vCPUs (AMD EPYC).", "RPBE single point on a slab, with a search for lower electronic states, 2 runs (80 to 88 atoms): 56 to 71 s each on 16 vCPUs (AMD EPYC).", "rev-vdW-DF2 force constants of an adsorbate by finite differences in the DFT code, 2 runs (88 atoms): 539 to 1,360 s each on 16 vCPUs (AMD EPYC, Intel Xeon)."]}